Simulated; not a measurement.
{"formula": "La3CoBi", "space_group": "Pm-3m", "property": "orbital make-up of the electronic states", "method": {"name": "r²SCAN+rVV10, with Löwdin's projections of the states", "program": "our DFT code", "known_error": "In our tests on 61 crystals, our DFT code and VASP agreed within 0.05 eV on a centre and 1 point on a share nine times in ten, but another choice of orbitals often changes a share by 10 to 60% of itself, and typically moves a centre by 0.1 eV, or by 0.3 for an early metal's d and 0.7 for a metal's p."}, "notes": ["Our DFT code projects the states on free atoms' orbitals, made orthogonal by Löwdin's method, and our own script averages over energy, so counts and shares are approximate.", "A shell's centre is the mean energy of the middle 80% of its filled states, over all its element's atoms, and its marks are the means around their 10% and 90% points. Its count includes its share of the bonds, so a formally empty shell has one too.", "Energies are from the Fermi level, and states are counted down to −12 eV, or −17 for La 5d, Bi 6s and Bi 6p. A shell may have gaps between its marks, so its centre is a mean and needn't be a level. Weight in a distant band can pull a mark far out, and the centre too.", "Densities of states are of both spins, and are converged to about 5%, except beside narrow peaks and in dips. Those at the Fermi level are averaged over about 0.1 eV, so beside a steep edge they take in its tail.", "The rest of the states lies in shells that aren't named, such as most elements' outer s, or in no orbital, as between the atoms. Most metals' empty p shells aren't projected on, so their neighbours' counts and shares take in part of that weight.", "The d shell of La is wide enough to take in part of the neighbours' states, so its weight in the filled states and at the Fermi level can be too high.", "The f shell of La is empty in the free atom, so its count is mixed in from other states, and its weight in the filled states and at the Fermi level depends much on the projection.", "These states are calculated without spin–orbit coupling, which would split Bi 6p.", "The remaining notes are on the crystal's structure and ground state.", "r²SCAN puts the magnetic metals Cr, Fe and Co too low in energy beside many of their compounds, so one that has been made can seem unstable, most of all where that element is among its competing phases."], "caution": "The crystal's structure or ground state is in some doubt; see the notes after the results.", "values": {"filled_shells": {"La 5d": {"electrons_per_atom": 2.2, "centre_eV": -2.16, "lower_mark_eV": -3.6, "upper_mark_eV": -0.3}, "La 4f": {"electrons_per_atom": 0.2, "centre_eV": -1.69, "lower_mark_eV": -2.9, "upper_mark_eV": -0.2}, "Co 3d": {"electrons_per_atom": 7.9, "centre_eV": -2.47, "lower_mark_eV": -3.1, "upper_mark_eV": -1.5}, "Bi 6s": {"electrons_per_atom": 1.7, "centre_eV": -10.95, "lower_mark_eV": -11.1, "upper_mark_eV": -10.9}, "Bi 6p": {"electrons_per_atom": 3.7, "centre_eV": -2.57, "lower_mark_eV": -3.3, "upper_mark_eV": -1.9}}, "states_at_the_fermi_level_per_eV_per_atom": 0.64, "mean_states_per_eV_per_atom_in_ranges_from_the_fermi_level": {"−1.5 to 0 eV": 0.49, "−0.3 to 0 eV": 0.73, "0 to 0.3 eV": 0.76, "0 to 1.5 eV": 1.22}, "shares_at_the_fermi_level_percent": {"La 5d": 66, "Co 3d": 8, "La 4f": 8, "Bi 6p": 3, "the rest": 15}, "states_at_the_fermi_level_per_eV_per_atom_of_its_element": {"La 5d": 0.7, "La 4f": 0.084, "Co 3d": 0.26, "Bi 6s": 0.011, "Bi 6p": 0.085}}, "structure": {"cell": {"a": 5.28}, "sites": [["La", "3c", 0, 0.5, 0.5], ["Co", "1b", 0.5, 0.5, 0.5], ["Bi", "1a", 0, 0, 0]], "relaxed_in": "r²SCAN+rVV10", "starting_structure": "a calculated one from the Alexandria database"}, "ground_state": {"method": "r²SCAN+rVV10", "program": "our DFT code", "energy_above_hull_meV_per_atom": 65, "magnetic_order": "antiferromagnetic"}, "notes_on_the_results": {"notes": ["Within 1.5 eV of the Fermi level the density of states, per eV and atom and averaged over about 0.1 eV, is highest (1.86) at +0.85 eV. Within 1.5 eV of the Fermi level it is lowest (0.25) at −1.05 eV.", "The remaining notes are on the crystal's structure and ground state.", "Another structure of this formula, one built by analogy with a form of La₃CoSb, in space group Pnma, lies 64 meV per atom below the crystal.", "DFT often gives a metal weak moments that the real one lacks, so this one's may not be real."]}, "run_times": {"this_property": ["Our DFT code, r²SCAN+rVV10 single point with density of states, 2 runs (10 atoms, 6×6×6 k-mesh, 11×11×11 k-mesh for the density of states, spin-polarised): 24 to 28 s each on 16 vCPUs (Intel Xeon)."]}}